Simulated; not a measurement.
{"series": "interstitial H in a stack of amorphous Al₂O₃ on amorphous InGaZn₄O₇, by its depth at interface 2, amorphous InGaZn₄O₇ over amorphous Al₂O₃", "what_changes": "its depth, and with it the local bonds and strain, and the potential of any built-in field, which in a glass is an accident of this small cell", "about": "These values are gathered from the members' own records, and the series may have further members that aren't given here. A pair of members is compared in the methods that have both. The methods disagree on it if two put it in opposite orders, each by more than any stated margin, and it's otherwise too close to tell if one is within that margin. Signs are counted likewise. A percentage is null where the mean size is within the margin. Agreement between methods doesn't show that they're right.", "quantities": [{"quantity": "the formation energy of charge −1, in eV, with atoms exchanged with their elements and the Fermi level at the valence edge of amorphous InGaZn₄O₇", "methods_and_checks": ["Plane-wave PAW DFT, with waves that fade out about a cutoff of 510 eV and end at 561, the one k-point (¼, ¼, ¼) and 0.01 eV of Gaussian smearing. The meta-GGA r²SCAN and the screened hybrid HSE06 each relaxed all the atoms, at a fixed lattice. Each cell is a periodic stack of 200 to 350 atoms or so, and a charge's images are corrected for in a model of layered dielectrics. Each charge has the lowest form that a search found near that site with the charge kept at the defect. Where a level lies outside the stack's gap, one of its charges is only metastable, and may lie several eV over a form that gives its carrier to the bands. A layer's band edges are calculated apart, in the same functional on a k-mesh, and lined up by the potential at its inner atoms. They are the bulk material's, and lack a thin layer's confinement, though a monolayer's are those of the lone sheet. A crystal's have r²SCAN's shift from spin–orbit coupling, which nothing else has, and a glass's lie in the tails of its bands. Against 10 measured levels of dangling bonds at Si and SiC under SiO₂, HSE06 was 0.58 eV off on average (28% of the gap). That failed our check, as it did no better between like cases than predicting no change. On Si its +1/0 levels were on average 0.31 eV too low (28%), and its 0/−1 levels 0.13 eV too high (12%). On SiC those of a C adatom over a second-layer C, which may not be the measured centre, were 2.01 eV too high (62%). Against 46 measured levels of main-group defects in bulk crystals, placed in the middle of such stacks' channels, HSE06 gave a value for 43, and was 0.13 eV off on average (7% of the gap). That missed our marks, but beat predicting no change between like cases. Against 24 measured levels of transition metals placed likewise, HSE06 was 0.18 eV off on average (13% of the gap). That passed our check. Against 9 measured levels in insulators, which are less surely assigned, HSE06 gave a value for 7, and was 0.54 eV off on average (8% of the insulator's calculated gap), mostly too low. That missed our marks, but beat predicting no change between like cases. Against 36 measured valence offsets at insulators, HSE06 was 0.73 eV off on average (36% of their size), mostly too low. That missed our marks, but beat predicting no change between like cases. HSE06's isotropic hyperfine couplings were a median of 22% from 9 measured ones. That missed our marks, but beat predicting no change between like cases."], "members": [{"member": "3.6 Å into the amorphous Al₂O₃ from interface 1, amorphous InGaZn₄O₇ under amorphous Al₂O₃ (started beside O210)", "note": "Its own record counts from the other face of amorphous InGaZn₄O₇, whose edge differs by +0.40 eV in HSE06.", "HSE06": 4.74, "HISS": 5.35, "r²SCAN": 3.76}, {"member": "2.0 Å into the amorphous Al₂O₃ from interface 2, amorphous InGaZn₄O₇ over amorphous Al₂O₃ (started beside O129)", "HSE06": 3.84, "HISS": 4.42, "r²SCAN": 2.87}, {"member": "1.1 Å into the amorphous InGaZn₄O₇ from interface 2, amorphous InGaZn₄O₇ over amorphous Al₂O₃ (started beside O135)", "note": "In charge −1 the atoms ended in different forms in HSE06 and r²SCAN, so part of their difference is one of structure.", "HSE06": 3.95, "HISS": 4.54, "r²SCAN": 2.98}, {"member": "1.1 Å into the amorphous InGaZn₄O₇ from interface 2, amorphous InGaZn₄O₇ over amorphous Al₂O₃ (started beside O226)", "note": "In charge −1 the atoms ended in different forms in HSE06 and r²SCAN, so part of their difference is one of structure.", "HSE06": 3.95, "HISS": 4.54, "r²SCAN": 2.98}, {"member": "1.9 Å into the amorphous InGaZn₄O₇ from interface 2, amorphous InGaZn₄O₇ over amorphous Al₂O₃ (started beside O109)", "HSE06": 3.94, "r²SCAN": 2.94}, {"member": "1.9 Å into the amorphous InGaZn₄O₇ from interface 2, amorphous InGaZn₄O₇ over amorphous Al₂O₃ (started beside O113)", "note": "In HSE06 these atoms have left their sites in the clean stack, by up to 1.6 Å: in charge +1, Al152. The energies and levels of such a charge include that rearrangement. In charge 0 and −1 the atoms ended in different forms in HSE06 and r²SCAN, so part of their difference is one of structure.", "HSE06": 3.54, "HISS": 3.89, "r²SCAN": 2.6}, {"member": "3.7 Å into the amorphous InGaZn₄O₇ from interface 2, amorphous InGaZn₄O₇ over amorphous Al₂O₃ (started beside O139)", "note": "In HSE06 these atoms have left their sites in the clean stack, by up to 1.6 Å: in charge −1, O108. The energies and levels of such a charge include that rearrangement. In charge +1 the atoms ended in different forms in HSE06 and r²SCAN, so part of their difference is one of structure. In HSE06's charge −1 the H is no atom or hydride, but still a proton on an anion, and each electron beyond charge +1 lies on the stack's own atoms beside it. In HSE06's charge −1 the atoms that have moved or rebonded reach nearly or right across the cell, so that form may need its own periodic images. ", "HSE06": 3.53, "HISS": 4.16, "r²SCAN": 2.65}, {"member": "5.6 Å into the amorphous InGaZn₄O₇ from interface 2, amorphous InGaZn₄O₇ over amorphous Al₂O₃ (started beside O71)", "HSE06": 3.4, "HISS": 3.89, "r²SCAN": 2.45}]}, {"quantity": "the level 0/−1, in eV over the valence edge of amorphous InGaZn₄O₇", "methods_and_checks": ["Plane-wave PAW DFT, with waves that fade out about a cutoff of 510 eV and end at 561, the one k-point (¼, ¼, ¼) and 0.01 eV of Gaussian smearing. The meta-GGA r²SCAN and the screened hybrid HSE06 each relaxed all the atoms, at a fixed lattice. Each cell is a periodic stack of 200 to 350 atoms or so, and a charge's images are corrected for in a model of layered dielectrics. Each charge has the lowest form that a search found near that site with the charge kept at the defect. Where a level lies outside the stack's gap, one of its charges is only metastable, and may lie several eV over a form that gives its carrier to the bands. A layer's band edges are calculated apart, in the same functional on a k-mesh, and lined up by the potential at its inner atoms. They are the bulk material's, and lack a thin layer's confinement, though a monolayer's are those of the lone sheet. A crystal's have r²SCAN's shift from spin–orbit coupling, which nothing else has, and a glass's lie in the tails of its bands. Against 10 measured levels of dangling bonds at Si and SiC under SiO₂, HSE06 was 0.58 eV off on average (28% of the gap). That failed our check, as it did no better between like cases than predicting no change. On Si its +1/0 levels were on average 0.31 eV too low (28%), and its 0/−1 levels 0.13 eV too high (12%). On SiC those of a C adatom over a second-layer C, which may not be the measured centre, were 2.01 eV too high (62%). Against 46 measured levels of main-group defects in bulk crystals, placed in the middle of such stacks' channels, HSE06 gave a value for 43, and was 0.13 eV off on average (7% of the gap). That missed our marks, but beat predicting no change between like cases. Against 24 measured levels of transition metals placed likewise, HSE06 was 0.18 eV off on average (13% of the gap). That passed our check. Against 9 measured levels in insulators, which are less surely assigned, HSE06 gave a value for 7, and was 0.54 eV off on average (8% of the insulator's calculated gap), mostly too low. That missed our marks, but beat predicting no change between like cases. Against 36 measured valence offsets at insulators, HSE06 was 0.73 eV off on average (36% of their size), mostly too low. That missed our marks, but beat predicting no change between like cases. HSE06's isotropic hyperfine couplings were a median of 22% from 9 measured ones. That missed our marks, but beat predicting no change between like cases."], "members": [{"member": "in charge 0, 4.5 Å into the amorphous Al₂O₃ from interface 1, amorphous InGaZn₄O₇ under amorphous Al₂O₃; in charge −1, 3.6 Å into the amorphous Al₂O₃ from interface 1, amorphous InGaZn₄O₇ under amorphous Al₂O₃ (started beside O210)", "note": "In HSE06 these two charges are never the lowest together. Its own record counts from the other face of amorphous InGaZn₄O₇, whose edge differs by +0.40 eV in HSE06.", "HSE06": 2.24, "HISS": 2.86, "TASK": 1.22, "r²SCAN": 1.4}, {"member": "in charge 0, 1.5 Å into the amorphous Al₂O₃ from interface 2, amorphous InGaZn₄O₇ over amorphous Al₂O₃; in charge −1, 2.0 Å into the amorphous Al₂O₃ from interface 2, amorphous InGaZn₄O₇ over amorphous Al₂O₃ (started beside O129)", "note": "In HSE06 these two charges are never the lowest together.", "HSE06": 1.51, "HISS": 1.99, "TASK": 0.38, "r²SCAN": 0.67}, {"member": "in charge 0, 1.7 Å into the amorphous InGaZn₄O₇ from interface 2, amorphous InGaZn₄O₇ over amorphous Al₂O₃; in charge −1, 1.9 Å into the amorphous InGaZn₄O₇ from interface 2, amorphous InGaZn₄O₇ over amorphous Al₂O₃ (started beside O109)", "note": "In HSE06 these two charges are never the lowest together.", "TASK": 0.49, "r²SCAN": 0.72}, {"member": "in charge 0, 3.9 Å into the amorphous InGaZn₄O₇ from interface 2, amorphous InGaZn₄O₇ over amorphous Al₂O₃; in charge −1, 1.9 Å into the amorphous InGaZn₄O₇ from interface 2, amorphous InGaZn₄O₇ over amorphous Al₂O₃ (started beside O113)", "note": "In HSE06 these two charges are never the lowest together. In HSE06 these atoms have left their sites in the clean stack, by up to 1.6 Å: in charge +1, Al152. The energies and levels of such a charge include that rearrangement. In charge 0 and −1 the atoms ended in different forms in HSE06 and r²SCAN, so part of their difference is one of structure.", "HSE06": 1.21, "HISS": 1.56, "TASK": 0.79, "r²SCAN": 0.49}]}, {"quantity": "the level +1/−1, in eV over the valence edge of amorphous InGaZn₄O₇", "methods_and_checks": ["Plane-wave PAW DFT, with waves that fade out about a cutoff of 510 eV and end at 561, the one k-point (¼, ¼, ¼) and 0.01 eV of Gaussian smearing. The meta-GGA r²SCAN and the screened hybrid HSE06 each relaxed all the atoms, at a fixed lattice. Each cell is a periodic stack of 200 to 350 atoms or so, and a charge's images are corrected for in a model of layered dielectrics. Each charge has the lowest form that a search found near that site with the charge kept at the defect. Where a level lies outside the stack's gap, one of its charges is only metastable, and may lie several eV over a form that gives its carrier to the bands. A layer's band edges are calculated apart, in the same functional on a k-mesh, and lined up by the potential at its inner atoms. They are the bulk material's, and lack a thin layer's confinement, though a monolayer's are those of the lone sheet. A crystal's have r²SCAN's shift from spin–orbit coupling, which nothing else has, and a glass's lie in the tails of its bands. Against 10 measured levels of dangling bonds at Si and SiC under SiO₂, HSE06 was 0.58 eV off on average (28% of the gap). That failed our check, as it did no better between like cases than predicting no change. On Si its +1/0 levels were on average 0.31 eV too low (28%), and its 0/−1 levels 0.13 eV too high (12%). On SiC those of a C adatom over a second-layer C, which may not be the measured centre, were 2.01 eV too high (62%). Against 46 measured levels of main-group defects in bulk crystals, placed in the middle of such stacks' channels, HSE06 gave a value for 43, and was 0.13 eV off on average (7% of the gap). That missed our marks, but beat predicting no change between like cases. Against 24 measured levels of transition metals placed likewise, HSE06 was 0.18 eV off on average (13% of the gap). That passed our check. Against 9 measured levels in insulators, which are less surely assigned, HSE06 gave a value for 7, and was 0.54 eV off on average (8% of the insulator's calculated gap), mostly too low. That missed our marks, but beat predicting no change between like cases. Against 36 measured valence offsets at insulators, HSE06 was 0.73 eV off on average (36% of their size), mostly too low. That missed our marks, but beat predicting no change between like cases. HSE06's isotropic hyperfine couplings were a median of 22% from 9 measured ones. That missed our marks, but beat predicting no change between like cases."], "members": [{"member": "in charge +1, 5.3 Å into the amorphous Al₂O₃ from interface 1, amorphous InGaZn₄O₇ under amorphous Al₂O₃; in charge −1, 3.6 Å into the amorphous Al₂O₃ from interface 1, amorphous InGaZn₄O₇ under amorphous Al₂O₃ (started beside O210)", "note": "Its own record counts from the other face of amorphous InGaZn₄O₇, whose edge differs by +0.40 eV in HSE06.", "HSE06": 4.11, "HISS": 4.67, "TASK": 3.27, "r²SCAN": 3.13}, {"member": "in charge +1, 5.3 Å into the amorphous Al₂O₃ from interface 2, amorphous InGaZn₄O₇ over amorphous Al₂O₃; in charge −1, 2.0 Å into the amorphous Al₂O₃ from interface 2, amorphous InGaZn₄O₇ over amorphous Al₂O₃ (started beside O129)", "HSE06": 3.42, "HISS": 3.98, "TASK": 2.63, "r²SCAN": 2.47}, {"member": "in charge +1, 1.5 Å into the amorphous Al₂O₃ from interface 2, amorphous InGaZn₄O₇ over amorphous Al₂O₃; in charge −1, 1.1 Å into the amorphous InGaZn₄O₇ from interface 2, amorphous InGaZn₄O₇ over amorphous Al₂O₃ (started beside O135)", "note": "In charge −1 the atoms ended in different forms in HSE06 and r²SCAN, so part of their difference is one of structure.", "HSE06": 3.33, "HISS": 3.92, "TASK": 2.54, "r²SCAN": 2.37}, {"member": "in charge +1, 1.5 Å into the amorphous Al₂O₃ from interface 2, amorphous InGaZn₄O₇ over amorphous Al₂O₃; in charge −1, 1.1 Å into the amorphous InGaZn₄O₇ from interface 2, amorphous InGaZn₄O₇ over amorphous Al₂O₃ (started beside O226)", "note": "In charge −1 the atoms ended in different forms in HSE06 and r²SCAN, so part of their difference is one of structure.", "HSE06": 3.33, "HISS": 3.92, "TASK": 2.54, "r²SCAN": 2.37}, {"member": "in charge +1, 0.3 Å into the amorphous Al₂O₃ from interface 2, amorphous InGaZn₄O₇ over amorphous Al₂O₃; in charge −1, 1.9 Å into the amorphous InGaZn₄O₇ from interface 2, amorphous InGaZn₄O₇ over amorphous Al₂O₃ (started beside O113)", "note": "In HSE06 these atoms have left their sites in the clean stack, by up to 1.6 Å: in charge +1, Al152. The energies and levels of such a charge include that rearrangement. In charge 0 and −1 the atoms ended in different forms in HSE06 and r²SCAN, so part of their difference is one of structure."}, {"member": "in charge +1, 0.2 Å into the amorphous Al₂O₃ from interface 2, amorphous InGaZn₄O₇ over amorphous Al₂O₃; in charge −1, 1.9 Å into the amorphous InGaZn₄O₇ from interface 2, amorphous InGaZn₄O₇ over amorphous Al₂O₃ (started beside O109)", "HSE06": 3.4, "HISS": 4.0, "TASK": 2.47, "r²SCAN": 2.44}, {"member": "in charge +1, 2.1 Å into the amorphous InGaZn₄O₇ from interface 2, amorphous InGaZn₄O₇ over amorphous Al₂O₃; in charge −1, 3.7 Å into the amorphous InGaZn₄O₇ from interface 2, amorphous InGaZn₄O₇ over amorphous Al₂O₃ (started beside O139)", "note": "In HSE06 these atoms have left their sites in the clean stack, by up to 1.6 Å: in charge −1, O108. The energies and levels of such a charge include that rearrangement. In charge +1 the atoms ended in different forms in HSE06 and r²SCAN, so part of their difference is one of structure. In HSE06's charge −1 the H is no atom or hydride, but still a proton on an anion, and each electron beyond charge +1 lies on the stack's own atoms beside it. In HSE06's charge −1 the atoms that have moved or rebonded reach nearly or right across the cell, so that form may need its own periodic images. ", "HISS": 3.65, "TASK": 2.28, "r²SCAN": 2.14}, {"member": "in charge +1, 4.4 Å into the amorphous InGaZn₄O₇ from interface 2, amorphous InGaZn₄O₇ over amorphous Al₂O₃; in charge −1, 5.6 Å into the amorphous InGaZn₄O₇ from interface 2, amorphous InGaZn₄O₇ over amorphous Al₂O₃ (started beside O71)", "HSE06": 3.11, "HISS": 3.71, "TASK": 2.12, "r²SCAN": 2.1}]}, {"quantity": "the formation energy of charge 0, in eV, with atoms exchanged with their elements", "methods_and_checks": ["Plane-wave PAW DFT, with waves that fade out about a cutoff of 510 eV and end at 561, the one k-point (¼, ¼, ¼) and 0.01 eV of Gaussian smearing. The meta-GGA r²SCAN and the screened hybrid HSE06 each relaxed all the atoms, at a fixed lattice. Each cell is a periodic stack of 200 to 350 atoms or so, and a charge's images are corrected for in a model of layered dielectrics. Each charge has the lowest form that a search found near that site with the charge kept at the defect. Where a level lies outside the stack's gap, one of its charges is only metastable, and may lie several eV over a form that gives its carrier to the bands. A layer's band edges are calculated apart, in the same functional on a k-mesh, and lined up by the potential at its inner atoms. They are the bulk material's, and lack a thin layer's confinement, though a monolayer's are those of the lone sheet. A crystal's have r²SCAN's shift from spin–orbit coupling, which nothing else has, and a glass's lie in the tails of its bands. Against 10 measured levels of dangling bonds at Si and SiC under SiO₂, HSE06 was 0.58 eV off on average (28% of the gap). That failed our check, as it did no better between like cases than predicting no change. On Si its +1/0 levels were on average 0.31 eV too low (28%), and its 0/−1 levels 0.13 eV too high (12%). On SiC those of a C adatom over a second-layer C, which may not be the measured centre, were 2.01 eV too high (62%). Against 46 measured levels of main-group defects in bulk crystals, placed in the middle of such stacks' channels, HSE06 gave a value for 43, and was 0.13 eV off on average (7% of the gap). That missed our marks, but beat predicting no change between like cases. Against 24 measured levels of transition metals placed likewise, HSE06 was 0.18 eV off on average (13% of the gap). That passed our check. Against 9 measured levels in insulators, which are less surely assigned, HSE06 gave a value for 7, and was 0.54 eV off on average (8% of the insulator's calculated gap), mostly too low. That missed our marks, but beat predicting no change between like cases. Against 36 measured valence offsets at insulators, HSE06 was 0.73 eV off on average (36% of their size), mostly too low. That missed our marks, but beat predicting no change between like cases. HSE06's isotropic hyperfine couplings were a median of 22% from 9 measured ones. That missed our marks, but beat predicting no change between like cases."], "members": [{"member": "4.5 Å into the amorphous Al₂O₃ from interface 1, amorphous InGaZn₄O₇ under amorphous Al₂O₃ (started beside O210)", "note": "Its own record counts from the other face of amorphous InGaZn₄O₇, whose edge differs by +0.40 eV in HSE06.", "HSE06": 2.5, "HISS": 2.49, "r²SCAN": 2.36}, {"member": "1.5 Å into the amorphous Al₂O₃ from interface 2, amorphous InGaZn₄O₇ over amorphous Al₂O₃ (started beside O129)", "HSE06": 2.33, "HISS": 2.43, "r²SCAN": 2.2}, {"member": "1.7 Å into the amorphous InGaZn₄O₇ from interface 2, amorphous InGaZn₄O₇ over amorphous Al₂O₃ (started beside O109)", "HSE06": 2.46, "HISS": 2.49, "r²SCAN": 2.22}, {"member": "3.9 Å into the amorphous InGaZn₄O₇ from interface 2, amorphous InGaZn₄O₇ over amorphous Al₂O₃ (started beside O113)", "note": "In HSE06 these atoms have left their sites in the clean stack, by up to 1.6 Å: in charge +1, Al152. The energies and levels of such a charge include that rearrangement. In charge 0 and −1 the atoms ended in different forms in HSE06 and r²SCAN, so part of their difference is one of structure.", "HSE06": 2.32, "HISS": 2.33, "r²SCAN": 2.11}], "agreement": {"margin": 0.05, "all methods": {"on_each_member's_sign": {"agree": 4, "disagree": 0}, "on_each_pair's_order": {"agree": 3, "disagree": 0, "too_close_to_tell": 3}}, "HISS against HSE06": {"on_each_member's_sign": {"agree": 4, "disagree": 0}, "on_each_pair's_order": {"agree": 4, "disagree": 0, "too_close_to_tell": 2}, "mean_difference": 0.0325, "mean_absolute_difference_as_percent_of_the_mean_size": 1.6, "mean_absolute_difference_in_changes_between_members_as_percent_of_their_mean_size": 52.2}, "r²SCAN against HSE06": {"on_each_member's_sign": {"agree": 4, "disagree": 0}, "on_each_pair's_order": {"agree": 3, "disagree": 0, "too_close_to_tell": 3}, "mean_difference": -0.18, "mean_absolute_difference_as_percent_of_the_mean_size": 7.5, "mean_absolute_difference_in_changes_between_members_as_percent_of_their_mean_size": 59.7}}}, {"quantity": "the level +1/0, in eV over the valence edge of amorphous InGaZn₄O₇", "methods_and_checks": ["Plane-wave PAW DFT, with waves that fade out about a cutoff of 510 eV and end at 561, the one k-point (¼, ¼, ¼) and 0.01 eV of Gaussian smearing. The meta-GGA r²SCAN and the screened hybrid HSE06 each relaxed all the atoms, at a fixed lattice. Each cell is a periodic stack of 200 to 350 atoms or so, and a charge's images are corrected for in a model of layered dielectrics. Each charge has the lowest form that a search found near that site with the charge kept at the defect. Where a level lies outside the stack's gap, one of its charges is only metastable, and may lie several eV over a form that gives its carrier to the bands. A layer's band edges are calculated apart, in the same functional on a k-mesh, and lined up by the potential at its inner atoms. They are the bulk material's, and lack a thin layer's confinement, though a monolayer's are those of the lone sheet. A crystal's have r²SCAN's shift from spin–orbit coupling, which nothing else has, and a glass's lie in the tails of its bands. Against 10 measured levels of dangling bonds at Si and SiC under SiO₂, HSE06 was 0.58 eV off on average (28% of the gap). That failed our check, as it did no better between like cases than predicting no change. On Si its +1/0 levels were on average 0.31 eV too low (28%), and its 0/−1 levels 0.13 eV too high (12%). On SiC those of a C adatom over a second-layer C, which may not be the measured centre, were 2.01 eV too high (62%). Against 46 measured levels of main-group defects in bulk crystals, placed in the middle of such stacks' channels, HSE06 gave a value for 43, and was 0.13 eV off on average (7% of the gap). That missed our marks, but beat predicting no change between like cases. Against 24 measured levels of transition metals placed likewise, HSE06 was 0.18 eV off on average (13% of the gap). That passed our check. Against 9 measured levels in insulators, which are less surely assigned, HSE06 gave a value for 7, and was 0.54 eV off on average (8% of the insulator's calculated gap), mostly too low. That missed our marks, but beat predicting no change between like cases. Against 36 measured valence offsets at insulators, HSE06 was 0.73 eV off on average (36% of their size), mostly too low. That missed our marks, but beat predicting no change between like cases. HSE06's isotropic hyperfine couplings were a median of 22% from 9 measured ones. That missed our marks, but beat predicting no change between like cases."], "members": [{"member": "in charge +1, 5.3 Å into the amorphous Al₂O₃ from interface 1, amorphous InGaZn₄O₇ under amorphous Al₂O₃; in charge 0, 4.5 Å into the amorphous Al₂O₃ from interface 1, amorphous InGaZn₄O₇ under amorphous Al₂O₃ (started beside O210)", "note": "In HSE06 these two charges are never the lowest together. Its own record counts from the other face of amorphous InGaZn₄O₇, whose edge differs by +0.40 eV in HSE06.", "HSE06": 5.99, "HISS": 6.48, "TASK": 5.32, "r²SCAN": 4.87}, {"member": "in charge +1, 5.3 Å into the amorphous Al₂O₃ from interface 2, amorphous InGaZn₄O₇ over amorphous Al₂O₃; in charge 0, 1.5 Å into the amorphous Al₂O₃ from interface 2, amorphous InGaZn₄O₇ over amorphous Al₂O₃ (started beside O129)", "note": "In HSE06 these two charges are never the lowest together.", "HSE06": 5.34, "HISS": 5.98, "TASK": 4.87, "r²SCAN": 4.27}, {"member": "in charge +1, 0.2 Å into the amorphous Al₂O₃ from interface 2, amorphous InGaZn₄O₇ over amorphous Al₂O₃; in charge 0, 1.7 Å into the amorphous InGaZn₄O₇ from interface 2, amorphous InGaZn₄O₇ over amorphous Al₂O₃ (started beside O109)", "note": "In HSE06 these two charges are never the lowest together.", "HSE06": 5.32, "HISS": 5.97, "TASK": 4.45, "r²SCAN": 4.16}, {"member": "in charge +1, 0.3 Å into the amorphous Al₂O₃ from interface 2, amorphous InGaZn₄O₇ over amorphous Al₂O₃; in charge 0, 3.9 Å into the amorphous InGaZn₄O₇ from interface 2, amorphous InGaZn₄O₇ over amorphous Al₂O₃ (started beside O113)", "note": "In HSE06 these two charges are never the lowest together. In HSE06 these atoms have left their sites in the clean stack, by up to 1.6 Å: in charge +1, Al152. The energies and levels of such a charge include that rearrangement. In charge 0 and −1 the atoms ended in different forms in HSE06 and r²SCAN, so part of their difference is one of structure."}]}, {"quantity": "the formation energy of charge +1, in eV, with atoms exchanged with their elements and the Fermi level at the valence edge of amorphous InGaZn₄O₇", "methods_and_checks": ["Plane-wave PAW DFT, with waves that fade out about a cutoff of 510 eV and end at 561, the one k-point (¼, ¼, ¼) and 0.01 eV of Gaussian smearing. The meta-GGA r²SCAN and the screened hybrid HSE06 each relaxed all the atoms, at a fixed lattice. Each cell is a periodic stack of 200 to 350 atoms or so, and a charge's images are corrected for in a model of layered dielectrics. Each charge has the lowest form that a search found near that site with the charge kept at the defect. Where a level lies outside the stack's gap, one of its charges is only metastable, and may lie several eV over a form that gives its carrier to the bands. A layer's band edges are calculated apart, in the same functional on a k-mesh, and lined up by the potential at its inner atoms. They are the bulk material's, and lack a thin layer's confinement, though a monolayer's are those of the lone sheet. A crystal's have r²SCAN's shift from spin–orbit coupling, which nothing else has, and a glass's lie in the tails of its bands. Against 10 measured levels of dangling bonds at Si and SiC under SiO₂, HSE06 was 0.58 eV off on average (28% of the gap). That failed our check, as it did no better between like cases than predicting no change. On Si its +1/0 levels were on average 0.31 eV too low (28%), and its 0/−1 levels 0.13 eV too high (12%). On SiC those of a C adatom over a second-layer C, which may not be the measured centre, were 2.01 eV too high (62%). Against 46 measured levels of main-group defects in bulk crystals, placed in the middle of such stacks' channels, HSE06 gave a value for 43, and was 0.13 eV off on average (7% of the gap). That missed our marks, but beat predicting no change between like cases. Against 24 measured levels of transition metals placed likewise, HSE06 was 0.18 eV off on average (13% of the gap). That passed our check. Against 9 measured levels in insulators, which are less surely assigned, HSE06 gave a value for 7, and was 0.54 eV off on average (8% of the insulator's calculated gap), mostly too low. That missed our marks, but beat predicting no change between like cases. Against 36 measured valence offsets at insulators, HSE06 was 0.73 eV off on average (36% of their size), mostly too low. That missed our marks, but beat predicting no change between like cases. HSE06's isotropic hyperfine couplings were a median of 22% from 9 measured ones. That missed our marks, but beat predicting no change between like cases."], "members": [{"member": "5.3 Å into the amorphous Al₂O₃ from interface 1, amorphous InGaZn₄O₇ under amorphous Al₂O₃ (started beside O210)", "note": "Its own record counts from the other face of amorphous InGaZn₄O₇, whose edge differs by +0.40 eV in HSE06.", "HSE06": -3.49, "HISS": -3.99, "r²SCAN": -2.51}, {"member": "5.3 Å into the amorphous Al₂O₃ from interface 2, amorphous InGaZn₄O₇ over amorphous Al₂O₃ (started beside O129)", "HSE06": -3.01, "HISS": -3.55, "r²SCAN": -2.07}, {"member": "1.5 Å into the amorphous Al₂O₃ from interface 2, amorphous InGaZn₄O₇ over amorphous Al₂O₃ (started beside O226)", "note": "In charge −1 the atoms ended in different forms in HSE06 and r²SCAN, so part of their difference is one of structure.", "HSE06": -2.71, "HISS": -3.29, "r²SCAN": -1.77}, {"member": "1.5 Å into the amorphous Al₂O₃ from interface 2, amorphous InGaZn₄O₇ over amorphous Al₂O₃ (started beside O135)", "note": "In charge −1 the atoms ended in different forms in HSE06 and r²SCAN, so part of their difference is one of structure.", "HSE06": -2.71, "HISS": -3.3, "r²SCAN": -1.77}, {"member": "0.3 Å into the amorphous Al₂O₃ from interface 2, amorphous InGaZn₄O₇ over amorphous Al₂O₃ (started beside O113)", "note": "In HSE06 these atoms have left their sites in the clean stack, by up to 1.6 Å: in charge +1, Al152. The energies and levels of such a charge include that rearrangement. In charge 0 and −1 the atoms ended in different forms in HSE06 and r²SCAN, so part of their difference is one of structure."}, {"member": "0.2 Å into the amorphous Al₂O₃ from interface 2, amorphous InGaZn₄O₇ over amorphous Al₂O₃ (started beside O109)", "HSE06": -2.87, "HISS": -3.49, "r²SCAN": -1.94}, {"member": "2.1 Å into the amorphous InGaZn₄O₇ from interface 2, amorphous InGaZn₄O₇ over amorphous Al₂O₃ (started beside O139)", "note": "In HSE06 these atoms have left their sites in the clean stack, by up to 1.6 Å: in charge −1, O108. The energies and levels of such a charge include that rearrangement. In charge +1 the atoms ended in different forms in HSE06 and r²SCAN, so part of their difference is one of structure. In HSE06's charge −1 the H is no atom or hydride, but still a proton on an anion, and each electron beyond charge +1 lies on the stack's own atoms beside it. In HSE06's charge −1 the atoms that have moved or rebonded reach nearly or right across the cell, so that form may need its own periodic images. ", "HSE06": -2.59, "HISS": -3.14, "r²SCAN": -1.64}, {"member": "4.4 Å into the amorphous InGaZn₄O₇ from interface 2, amorphous InGaZn₄O₇ over amorphous Al₂O₃ (started beside O71)", "HSE06": -2.82, "HISS": -3.52, "r²SCAN": -1.76}]}]}